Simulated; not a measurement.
{"pair": "I–Ir", "atomic_numbers": [53, 77], "series": ["Short-range repulsion between I and another atom", "Short-range repulsion between Ir and another atom"], "about": "The energy of two neutral atoms as they're pushed together, over that of the separate atoms in the same method. It sets how an ion scatters and slows in plasma etching, sputtering and implantation. Each value is that of the lowest electronic state found with the nuclei at rest. A real collision can be too fast to stay in that state, and can eject electrons, and in a solid the neighbours change the last few eV.", "method": "All-electron calculations in PySCF, spin-unrestricted, with scalar relativity (spin-free X2C), Gaussian nuclei, density fitting and no spin–orbit coupling. The basis is Dyall's uncontracted all-electron triple-zeta one, to which we added even-tempered diffuse functions, and d and f functions in its gaps. It has no counterpoise correction. Of the functionals, r²SCAN is the main one, and only ωB97M-V has a term for dispersion.", "search": "At each distance r²SCAN searched the spins and the numbers of filled σ, π, δ and φ orbitals, in the like double-zeta basis, with real orbitals and the symmetry C2v. It moved one electron at a time, tried the neighbouring distances' configurations and orbitals, and tried opposite spins on the two atoms. The other methods ranked up to twelve of its configurations within 2 eV of its lowest, in that basis. Its own lowest few and each of theirs were then run in the triple-zeta basis, where each method gives its lowest. They all start from r²SCAN's orbitals, so they can miss a state that it puts higher or lacks, as where Hartree–Fock would part the two spins further, or slide into another of the same symmetry. No solution's stability was tested, so one may be a saddle point, and too high. For each free atom, up to eight within 2 eV were run in every method. A d-block atom was also run from every high-spin filling of its s and d orbitals, and of their hybrids. Under about 100 eV, Hartree–Fock then made a like search of its own for the pair, and gives the lower of its two results. MP2 and CCSD(T) weren't run on that search's states.", "correlated_methods": "CCSD(T) is unrestricted MP2 in the triple-zeta basis, plus the difference between CCSD(T) and MP2 in the double-zeta one, without its highest empty orbitals. For the pair it's the lowest over the configurations that are lowest in r²SCAN, ωB97M-V or MP2. A run with an amplitude over 0.6 has broken down, and isn't counted, for the pair or for an atom. CCSD(T) also needs the same Hartree–Fock determinant in both bases. So under 100 eV it isn't given where a jump in the difference between their MP2 correlation energies suggests otherwise, as at about 0.2% of points. MP2 and CCSD(T) correlate the outer 16 of the 130 electrons, and are given only at distances where a gap still lies between those and the rest. In MP2 tests of four heavy pairs that freeze shallow shells, that raised the repulsion by up to 4% at 20 to 110 eV, and by up to 16% at a few eV.", "formulas": "ZBL, Kr–C and Molière aren't calculations of this pair. They're the general screened Coulomb formulas that simulators of sputtering and implantation use, with the last two on Firsov's screening length, as in SDTrimSP's manual (Mutzke et al., report IPP 2019-02).", "numerical_checks": "A sample of 89 pairs was searched again, about twice as widely. Atoms with open d shells are the hardest to search, and there is one such atom in 39 of those pairs, and two in 14. Of the sample's 1845 distances, the second search was over 0.05 eV lower at 5 (at worst by 0.08 eV, for Mg–La at 2.2 Å, or 4% of its energy of 2.11 eV), and the first at 4 (at worst by 0.12 eV, for Br–Zr at 2 Å, or 7.1% of its energy of -1.67 eV). At 24 test geometries of 12 pairs, a much finer grid, exact integrals on the same density, and dropping fewer nearly dependent functions each moved r²SCAN's repulsion by at most 0.004 eV, and at most 0.7%.", "lab_check": "This sort of pair hasn't been checked against measurements, which we have only for pairs of noble gases. Pairs of noble gases missed our check against 26 curves of 14 pairs, which were fitted to the scattering of fast beams between 1954 and 1974, and mostly come from one review (Leonas, Sov. Phys. Usp. 15, 266 (1973)). At the middles of those curves, from 0.4 to 78 eV, r²SCAN's closest approach is off by a mean 5.4% (the mark was 5%, the signed mean is +3.7% and the worst 13%), CCSD(T)'s by 5.4% and the ZBL formula's by 9.7%. In its changes between pairs, of a mean 0.61 Å, r²SCAN is off by 21% (the mark was a third), with the right sign in 219 of the 222 over 0.1 Å.", "doubts": ["All the methods lack spin–orbit coupling, which is strong in Ir. In rough tests of six pairs with W, Pt, Pb or Bi (smeared r²SCAN without spin, in the double-zeta basis), it raised the repulsion by 8 to 48% at 2 to 5 eV, and moved it by up to 5% near 35 eV, and by at most 0.6% over 200 eV. So the last few eV are probably too low, and the free atom's spin needn't be the real one's."], "free_atoms_in_r²SCAN": {"I": {"spin": 1, "highest_filled_level_eV": -7.0}, "Ir": {"spin": 3, "highest_filled_level_eV": -5.71}}, "energies_eV": [{"distance_Å": 0.4, "r²SCAN": 8706.5, "LDA": 8684.0, "PBE0": 8700.8, "ωB97M-V": 8705.6, "Hartree–Fock": 8716.0, "ZBL": 9686.3, "Kr–C": 8382.8, "Molière": 10192.7}, {"distance_Å": 0.45, "r²SCAN": 6053.9, "LDA": 6035.3, "PBE0": 6050.1, "ωB97M-V": 6054.0, "Hartree–Fock": 6064.4, "ZBL": 6815.8, "Kr–C": 5820.5, "Molière": 7350.5}, {"distance_Å": 0.5, "r²SCAN": 4361.0, "LDA": 4344.9, "PBE0": 4358.2, "ωB97M-V": 4361.8, "Hartree–Fock": 4372.9, "MP2": 4368.2, "CCSD(T)": 4369.2, "ZBL": 4906.4, "Kr–C": 4133.6, "Molière": 5380.3}, {"distance_Å": 0.6, "r²SCAN": 2429.8, "LDA": 2417.2, "PBE0": 2428.6, "ωB97M-V": 2431.7, "Hartree–Fock": 2444.0, "MP2": 2439.4, "CCSD(T)": 2440.1, "ZBL": 2680.3, "Kr–C": 2198.9, "Molière": 2975.6}, {"distance_Å": 0.7, "r²SCAN": 1401.8, "LDA": 1391.3, "PBE0": 1401.3, "ωB97M-V": 1403.6, "Hartree–Fock": 1416.4, "MP2": 1409.1, "CCSD(T)": 1410.9, "ZBL": 1543.7, "Kr–C": 1233.4, "Molière": 1695.6}, {"distance_Å": 0.8, "r²SCAN": 831.7, "LDA": 823.5, "PBE0": 831.6, "ωB97M-V": 833.3, "Hartree–Fock": 844.0, "MP2": 837.4, "CCSD(T)": 839.1, "ZBL": 925.1, "Kr–C": 718.2, "Molière": 986.9}, {"distance_Å": 0.9, "r²SCAN": 513.6, "LDA": 507.0, "PBE0": 513.6, "ωB97M-V": 514.8, "Hartree–Fock": 523.5, "MP2": 518.1, "CCSD(T)": 519.5, "ZBL": 572.3, "Kr–C": 429.6, "Molière": 583.6}, {"distance_Å": 1.0, "r²SCAN": 325.2, "LDA": 319.7, "PBE0": 325.2, "ωB97M-V": 326.1, "Hartree–Fock": 333.5, "MP2": 328.7, "CCSD(T)": 330.0, "ZBL": 363.7, "Kr–C": 262.0, "Molière": 349.4}, {"distance_Å": 1.1, "r²SCAN": 208.5, "LDA": 203.8, "PBE0": 208.4, "ωB97M-V": 209.2, "Hartree–Fock": 215.5, "MP2": 210.9, "CCSD(T)": 212.1, "ZBL": 236.7, "Kr–C": 162.1, "Molière": 211.3}, {"distance_Å": 1.2, "r²SCAN": 135.0, "LDA": 131.1, "PBE0": 135.0, "ωB97M-V": 135.7, "Hartree–Fock": 141.1, "MP2": 136.5, "CCSD(T)": 137.7, "ZBL": 157.4, "Kr–C": 101.4, "Molière": 128.9}, {"distance_Å": 1.3, "r²SCAN": 86.42, "LDA": 82.98, "PBE0": 86.51, "ωB97M-V": 87.39, "Hartree–Fock": 92.29, "MP2": 87.38, "CCSD(T)": 88.62, "ZBL": 106.6, "Kr–C": 63.98, "Molière": 79.15}, {"distance_Å": 1.4, "r²SCAN": 54.4, "LDA": 51.45, "PBE0": 54.5, "ωB97M-V": 55.27, "Hartree–Fock": 59.58, "MP2": 54.84, "CCSD(T)": 56.03, "ZBL": 73.56, "Kr–C": 40.65, "Molière": 48.9}, {"distance_Å": 1.5, "r²SCAN": 33.67, "LDA": 31.07, "PBE0": 33.79, "ωB97M-V": 34.46, "Hartree–Fock": 38.38, "MP2": 33.79, "CCSD(T)": 34.91, "ZBL": 51.54, "Kr–C": 25.98, "Molière": 30.36}, {"distance_Å": 1.6, "r²SCAN": 20.18, "LDA": 17.86, "PBE0": 20.31, "ωB97M-V": 20.91, "Hartree–Fock": 24.53, "MP2": 20.14, "CCSD(T)": 21.16, "ZBL": 36.62, "Kr–C": 16.69, "Molière": 18.94}, {"distance_Å": 1.8, "r²SCAN": 5.714, "LDA": 3.795, "PBE0": 5.872, "ωB97M-V": 6.341, "Hartree–Fock": 9.488, "MP2": 5.675, "CCSD(T)": 6.399, "ZBL": 19.16, "Kr–C": 6.965, "Molière": 7.451}, {"distance_Å": 2.0, "r²SCAN": -0.172, "LDA": -1.787, "PBE0": -0.011, "ωB97M-V": 0.349, "Hartree–Fock": 2.908, "MP2": -0.045, "CCSD(T)": 0.353, "ZBL": 10.42, "Kr–C": 2.945, "Molière": 2.968}, {"distance_Å": 2.2, "r²SCAN": -2.363, "LDA": -3.635, "PBE0": -2.225, "ωB97M-V": -2.027, "Hartree–Fock": 0.013, "MP2": -2.141, "CCSD(T)": -1.891, "ZBL": 5.827, "Kr–C": 1.258, "Molière": 1.194}], "closest_approach": {"about": "The turning point of a head-on collision with that energy in the centre-of-mass frame, by interpolating each method's energies.", "values": [{"energy_eV": 1, "distance_Å": {"r²SCAN": 1.941, "LDA": 1.876, "PBE0": 1.948, "ωB97M-V": 1.967, "Hartree–Fock": 2.074, "MP2": 1.945, "CCSD(T)": 1.966, "ZBL": 2.848, "Kr–C": 2.254, "Molière": 2.239}, "formulas'_errors_in_%_of_r²SCAN's_distance": {"ZBL": 46.7, "Kr–C": 16.1, "Molière": 15.4}, "of_the_methods_but_Hartree–Fock": {"spread_in_%_of_r²SCAN's_distance": 4.7, "against_ZBL": "all stop the atoms closer together"}}, {"energy_eV": 3, "distance_Å": {"r²SCAN": 1.87, "LDA": 1.82, "PBE0": 1.875, "ωB97M-V": 1.889, "Hartree–Fock": 1.996, "MP2": 1.871, "CCSD(T)": 1.889, "ZBL": 2.438, "Kr–C": 1.996, "Molière": 1.998}, "formulas'_errors_in_%_of_r²SCAN's_distance": {"ZBL": 30.4, "Kr–C": 6.7, "Molière": 6.8}, "of_the_methods_but_Hartree–Fock": {"spread_in_%_of_r²SCAN's_distance": 3.7, "against_ZBL": "all stop the atoms closer together"}}, {"energy_eV": 10, "distance_Å": {"r²SCAN": 1.72, "LDA": 1.689, "PBE0": 1.722, "ωB97M-V": 1.731, "Hartree–Fock": 1.79, "MP2": 1.719, "CCSD(T)": 1.732, "ZBL": 2.014, "Kr–C": 1.717, "Molière": 1.737}, "formulas'_errors_in_%_of_r²SCAN's_distance": {"ZBL": 17.1, "Kr–C": -0.2, "Molière": 1.0}, "of_the_methods_but_Hartree–Fock": {"spread_in_%_of_r²SCAN's_distance": 2.5, "against_ZBL": "all stop the atoms closer together"}}, {"energy_eV": 30, "distance_Å": {"r²SCAN": 1.523, "LDA": 1.507, "PBE0": 1.524, "ωB97M-V": 1.528, "Hartree–Fock": 1.556, "MP2": 1.524, "CCSD(T)": 1.531, "ZBL": 1.66, "Kr–C": 1.468, "Molière": 1.503}, "formulas'_errors_in_%_of_r²SCAN's_distance": {"ZBL": 9.0, "Kr–C": -3.6, "Molière": -1.4}, "of_the_methods_but_Hartree–Fock": {"spread_in_%_of_r²SCAN's_distance": 1.6, "against_ZBL": "all stop the atoms closer together"}}, {"energy_eV": 100, "distance_Å": {"r²SCAN": 1.268, "LDA": 1.26, "PBE0": 1.268, "ωB97M-V": 1.27, "Hartree–Fock": 1.281, "MP2": 1.27, "CCSD(T)": 1.273, "ZBL": 1.317, "Kr–C": 1.203, "Molière": 1.252}, "formulas'_errors_in_%_of_r²SCAN's_distance": {"ZBL": 3.9, "Kr–C": -5.1, "Molière": -1.2}, "of_the_methods_but_Hartree–Fock": {"spread_in_%_of_r²SCAN's_distance": 1.0, "against_ZBL": "all stop the atoms closer together"}}, {"energy_eV": 300, "distance_Å": {"r²SCAN": 1.018, "LDA": 1.014, "PBE0": 1.018, "ωB97M-V": 1.019, "Hartree–Fock": 1.024, "MP2": 1.02, "CCSD(T)": 1.021, "ZBL": 1.044, "Kr–C": 0.972, "Molière": 1.03}, "formulas'_errors_in_%_of_r²SCAN's_distance": {"ZBL": 2.6, "Kr–C": -4.5, "Molière": 1.2}, "of_the_methods_but_Hartree–Fock": {"spread_in_%_of_r²SCAN's_distance": 0.7, "against_ZBL": "all stop the atoms closer together"}}, {"energy_eV": 1000, "distance_Å": {"r²SCAN": 0.764, "LDA": 0.762, "PBE0": 0.764, "ωB97M-V": 0.764, "Hartree–Fock": 0.766, "MP2": 0.765, "CCSD(T)": 0.765, "ZBL": 0.784, "Kr–C": 0.738, "Molière": 0.798}, "formulas'_errors_in_%_of_r²SCAN's_distance": {"ZBL": 2.7, "Kr–C": -3.4, "Molière": 4.4}, "of_the_methods_but_Hartree–Fock": {"spread_in_%_of_r²SCAN's_distance": 0.4, "against_ZBL": "all stop the atoms closer together"}}, {"energy_eV": 3000, "distance_Å": {"r²SCAN": 0.563, "LDA": 0.562, "PBE0": 0.563, "ωB97M-V": 0.563, "Hartree–Fock": 0.564, "MP2": 0.564, "CCSD(T)": 0.564, "ZBL": 0.581, "Kr–C": 0.55, "Molière": 0.599}, "formulas'_errors_in_%_of_r²SCAN's_distance": {"ZBL": 3.2, "Kr–C": -2.4, "Molière": 6.4}, "of_the_methods_but_Hartree–Fock": {"spread_in_%_of_r²SCAN's_distance": 0.3, "against_ZBL": "all stop the atoms closer together"}}]}, "momentum_transfer_cross_section": {"about": "The classical scattering integral of 1 − cos θ over the impact area, at that energy in the centre-of-mass frame, by our own quadrature. A calculated curve counts only where it's positive, so the pair's attraction is left out. The nuclear stopping is the energy that the moving atom loses to one at rest, integrated over the impact area, and so is that area times half its loss in a head-on collision. It's for the elements' mean masses, and leaves out electronic stopping.", "values": [{"energy_eV": 100, "area_Å²": {"r²SCAN": 5.71, "LDA": 5.63, "PBE0": 5.71, "ωB97M-V": 5.73, "Hartree–Fock": 5.84, "MP2": 5.73, "CCSD(T)": 5.76, "ZBL": 6.24, "Kr–C": 5.12, "Molière": 5.47}, "formulas'_errors_in_%_of_r²SCAN's_area": {"ZBL": 9.3, "Kr–C": -10.4, "Molière": -4.1}, "nuclear_stopping": {"I on Ir": {"energy_in_the_laboratory_eV": 166, "eV_Å²": {"r²SCAN": 454.0, "ZBL": 496.0}}, "Ir on I": {"energy_in_the_laboratory_eV": 251, "eV_Å²": {"r²SCAN": 688.0, "ZBL": 752.0}}}}, {"energy_eV": 300, "area_Å²": {"r²SCAN": 3.81, "LDA": 3.78, "PBE0": 3.81, "ωB97M-V": 3.82, "Hartree–Fock": 3.86, "MP2": 3.83, "CCSD(T)": 3.84, "ZBL": 3.99, "Kr–C": 3.42, "Molière": 3.79}, "formulas'_errors_in_%_of_r²SCAN's_area": {"ZBL": 4.6, "Kr–C": -10.2, "Molière": -0.6}, "nuclear_stopping": {"I on Ir": {"energy_in_the_laboratory_eV": 498, "eV_Å²": {"r²SCAN": 909.0, "ZBL": 951.0}}, "Ir on I": {"energy_in_the_laboratory_eV": 754, "eV_Å²": {"r²SCAN": 1380.0, "ZBL": 1440.0}}}}, {"energy_eV": 1000, "area_Å²": {"r²SCAN": 2.21, "LDA": 2.2, "PBE0": 2.21, "ωB97M-V": 2.21, "Hartree–Fock": 2.22, "MP2": 2.22, "CCSD(T)": 2.22, "ZBL": 2.31, "Kr–C": 2.04, "Molière": 2.35}, "formulas'_errors_in_%_of_r²SCAN's_area": {"ZBL": 4.7, "Kr–C": -7.6, "Molière": 6.5}, "nuclear_stopping": {"I on Ir": {"energy_in_the_laboratory_eV": 1660, "eV_Å²": {"r²SCAN": 1760.0, "ZBL": 1840.0}}, "Ir on I": {"energy_in_the_laboratory_eV": 2515, "eV_Å²": {"r²SCAN": 2660.0, "ZBL": 2780.0}}}}, {"energy_eV": 3000, "area_Å²": {"r²SCAN": 1.24, "LDA": 1.24, "PBE0": 1.24, "ωB97M-V": 1.24, "Hartree–Fock": 1.25, "MP2": 1.25, "CCSD(T)": 1.25, "ZBL": 1.31, "Kr–C": 1.17, "Molière": 1.39}, "formulas'_errors_in_%_of_r²SCAN's_area": {"ZBL": 5.3, "Kr–C": -5.9, "Molière": 11.4}, "nuclear_stopping": {"I on Ir": {"energy_in_the_laboratory_eV": 4981, "eV_Å²": {"r²SCAN": 2970.0, "ZBL": 3130.0}}, "Ir on I": {"energy_in_the_laboratory_eV": 7544, "eV_Å²": {"r²SCAN": 4500.0, "ZBL": 4740.0}}}}]}, "electronic_states": {"about": "In r²SCAN. The screening is the energy as a share of the bare nuclei's repulsion. The spin is the excess of electrons with one spin over those with the other, or 2S. Where S² is well over S(S + 1), the determinant mixes several spin states, and its spin needn't be the true ground state's. Other methods' spins are given where their lowest configuration's differs. A dipole is positive if the second atom's end is. The next configuration's energy is over the lowest's, and is given only where one that was run lies within 1 eV. It has to differ in its numbers of σ, π, δ or φ electrons, or of doubly filled orbitals.", "values": [{"distance_Å": 0.4, "screening": 0.0593, "electrons": "45 σ, 53 π, 24 δ, 8 φ", "spin": 2, "S²": 2.0, "highest_filled_level_eV": -3.29, "dipole_D": -1.18, "spin_in_other_methods": {"LDA": 0, "PBE0": 0, "ωB97M-V": 0}, "next_configuration_eV": 0.0, "starts_tried": 14}, {"distance_Å": 0.45, "screening": 0.0464, "electrons": "46 σ, 52 π, 24 δ, 8 φ", "spin": 0, "S²": 0.0, "highest_filled_level_eV": -6.49, "dipole_D": 1.34, "starts_tried": 7}, {"distance_Å": 0.5, "screening": 0.0371, "electrons": "46 σ, 52 π, 24 δ, 8 φ", "spin": 0, "S²": 0.0, "highest_filled_level_eV": -6.77, "dipole_D": 1.11, "starts_tried": 9}, {"distance_Å": 0.6, "screening": 0.0248, "electrons": "46 σ, 53 π, 24 δ, 7 φ", "spin": 2, "S²": 2.01, "highest_filled_level_eV": -2.57, "dipole_D": -2.92, "next_configuration_eV": 0.37, "starts_tried": 27}, {"distance_Å": 0.7, "screening": 0.0167, "electrons": "46 σ, 56 π, 24 δ, 4 φ", "spin": 0, "S²": 0.0, "highest_filled_level_eV": -3.92, "dipole_D": -4.19, "next_configuration_eV": 0.96, "starts_tried": 18}, {"distance_Å": 0.8, "screening": 0.0113, "electrons": "46 σ, 56 π, 24 δ, 4 φ", "spin": 0, "S²": 0.0, "highest_filled_level_eV": -4.74, "dipole_D": -4.46, "starts_tried": 7}, {"distance_Å": 0.9, "screening": 0.00787, "electrons": "46 σ, 56 π, 24 δ, 4 φ", "spin": 0, "S²": 0.0, "highest_filled_level_eV": -5.59, "dipole_D": -4.11, "starts_tried": 5}, {"distance_Å": 1.0, "screening": 0.00553, "electrons": "46 σ, 56 π, 24 δ, 4 φ", "spin": 0, "S²": 0.0, "highest_filled_level_eV": -5.86, "dipole_D": -2.74, "starts_tried": 5}, {"distance_Å": 1.1, "screening": 0.0039, "electrons": "46 σ, 56 π, 24 δ, 4 φ", "spin": 0, "S²": 0.0, "highest_filled_level_eV": -5.68, "dipole_D": -1.27, "starts_tried": 8}, {"distance_Å": 1.2, "screening": 0.00276, "electrons": "47 σ, 55 π, 24 δ, 4 φ", "spin": 2, "S²": 2.01, "highest_filled_level_eV": -5.07, "dipole_D": -1.51, "spin_in_other_methods": {"ωB97M-V": 0, "Hartree–Fock": 0, "MP2": 0, "CCSD(T)": 0}, "next_configuration_eV": 0.12, "starts_tried": 12}, {"distance_Å": 1.3, "screening": 0.00191, "electrons": "48 σ, 54 π, 24 δ, 4 φ", "spin": 2, "S²": 2.01, "highest_filled_level_eV": -5.31, "dipole_D": -0.74, "next_configuration_eV": 0.67, "starts_tried": 15}, {"distance_Å": 1.4, "screening": 0.0013, "electrons": "48 σ, 54 π, 24 δ, 4 φ", "spin": 2, "S²": 2.01, "highest_filled_level_eV": -5.34, "dipole_D": -0.25, "next_configuration_eV": 0.91, "starts_tried": 17}, {"distance_Å": 1.5, "screening": 0.000859, "electrons": "48 σ, 54 π, 24 δ, 4 φ", "spin": 2, "S²": 2.01, "highest_filled_level_eV": -5.25, "dipole_D": 0.02, "next_configuration_eV": 0.92, "starts_tried": 16}, {"distance_Å": 1.6, "screening": 0.000549, "electrons": "48 σ, 54 π, 24 δ, 4 φ", "spin": 2, "S²": 2.02, "highest_filled_level_eV": -5.27, "dipole_D": 0.13, "next_configuration_eV": 0.94, "starts_tried": 16}, {"distance_Å": 1.8, "screening": 0.000175, "electrons": "48 σ, 54 π, 24 δ, 4 φ", "spin": 2, "S²": 2.02, "highest_filled_level_eV": -5.1, "dipole_D": 0.16, "next_configuration_eV": 0.79, "starts_tried": 18}, {"distance_Å": 2.0, "screening": -5.85e-06, "electrons": "48 σ, 54 π, 24 δ, 4 φ", "spin": 2, "S²": 2.02, "highest_filled_level_eV": -4.82, "dipole_D": 0.27, "next_configuration_eV": 0.24, "starts_tried": 18}, {"distance_Å": 2.2, "screening": -8.85e-05, "electrons": "48 σ, 55 π, 23 δ, 4 φ", "spin": 2, "S²": 2.02, "highest_filled_level_eV": -5.12, "dipole_D": 1.32, "next_configuration_eV": 0.1, "starts_tried": 22}]}, "convergence_with_the_basis": [{"distance_Å": 0.6, "r²SCAN_eV": {"double_zeta": 2469.6, "triple_zeta": 2429.8, "quadruple_zeta": 2418.8}, "triple_over_quadruple_in_%": 0.5}, {"distance_Å": 1.0, "r²SCAN_eV": {"double_zeta": 331.2, "triple_zeta": 325.2, "quadruple_zeta": 323.1}, "triple_over_quadruple_in_%": 0.6}, {"distance_Å": 1.5, "r²SCAN_eV": {"double_zeta": 34.5, "triple_zeta": 33.67, "quadruple_zeta": 33.39}, "triple_over_quadruple_in_%": 0.8}, {"distance_Å": 1.8, "r²SCAN_eV": {"double_zeta": 6.015, "triple_zeta": 5.714, "quadruple_zeta": 5.605}, "triple_over_quadruple_in_%": 1.9}], "against_VASP": {"about": "How close VASP's PAW files can come. These are other runs than those above: r²SCAN without spin and with Fermi smearing of 0.3 eV, for the pair and its atoms, so that both codes treat spin and occupations alike. The values are free energies. VASP had its PBE-made files, a cubic box of 11 Å and the stated cutoff. Its error is against PySCF with all electrons, and includes those of its frozen cores, its overlapping spheres, its cutoff and its box, and that of PySCF's basis. The box's reached 3.5% in tests with Cs, at 3 eV. VASP's error is given as a percentage only where the all-electron repulsion is over 3 eV. A null is a run that didn't converge or finish, as VASP's may not where its spheres overlap far.", "values": [{"distance_Å": 1.1, "all_electrons_eV": 208.2, "VASP_eV": {"I and Ir at 400 eV": 83.69, "I_sv_GW and Ir_sv_GW at 900 eV": 231.1}, "error_in_%": {"I and Ir at 400 eV": -59.8, "I_sv_GW and Ir_sv_GW at 900 eV": 11.0}}, {"distance_Å": 1.2, "all_electrons_eV": 134.3, "VASP_eV": {"I and Ir at 400 eV": 63.64, "I_sv_GW and Ir_sv_GW at 900 eV": 144.1}, "error_in_%": {"I and Ir at 400 eV": -52.6, "I_sv_GW and Ir_sv_GW at 900 eV": 7.2}}, {"distance_Å": 1.3, "all_electrons_eV": 86.0, "VASP_eV": {"I and Ir at 400 eV": 48.82, "I_sv_GW and Ir_sv_GW at 900 eV": 89.87}, "error_in_%": {"I and Ir at 400 eV": -43.2, "I_sv_GW and Ir_sv_GW at 900 eV": 4.5}}, {"distance_Å": 1.4, "all_electrons_eV": 54.06, "VASP_eV": {"I and Ir at 400 eV": 36.42, "I_sv_GW and Ir_sv_GW at 900 eV": 55.7}, "error_in_%": {"I and Ir at 400 eV": -32.6, "I_sv_GW and Ir_sv_GW at 900 eV": 3.0}}, {"distance_Å": 1.5, "all_electrons_eV": 33.34, "VASP_eV": {"I and Ir at 400 eV": 25.47, "I_sv_GW and Ir_sv_GW at 900 eV": 33.96}, "error_in_%": {"I and Ir at 400 eV": -23.6, "I_sv_GW and Ir_sv_GW at 900 eV": 1.9}}, {"distance_Å": 1.6, "all_electrons_eV": 19.86, "VASP_eV": {"I and Ir at 400 eV": 16.51, "I_sv_GW and Ir_sv_GW at 900 eV": 20.04}, "error_in_%": {"I and Ir at 400 eV": -16.8, "I_sv_GW and Ir_sv_GW at 900 eV": 0.9}}, {"distance_Å": 1.8, "all_electrons_eV": 5.361, "VASP_eV": {"I and Ir at 400 eV": 4.793, "I_sv_GW and Ir_sv_GW at 900 eV": 5.306}, "error_in_%": {"I and Ir at 400 eV": -10.6, "I_sv_GW and Ir_sv_GW at 900 eV": -1.0}}, {"distance_Å": 2.0, "all_electrons_eV": -0.621, "VASP_eV": {"I and Ir at 400 eV": -0.722, "I_sv_GW and Ir_sv_GW at 900 eV": -0.672}}, {"distance_Å": 2.2, "all_electrons_eV": -2.811, "VASP_eV": {"I and Ir at 400 eV": -2.829, "I_sv_GW and Ir_sv_GW at 900 eV": -2.833}}, {"distance_Å": 2.4, "all_electrons_eV": -3.314, "VASP_eV": {"I and Ir at 400 eV": -3.308, "I_sv_GW and Ir_sv_GW at 900 eV": -3.317}}]}, "run_times": ["a free atom's levels in PySCF, in r²SCAN and then Hartree–Fock, to choose its frozen core, 2 runs (1 atoms): 10 s each on 16 vCPUs (AMD EPYC).", "all-electron runs of a free atom in PySCF: a search of its configurations in r²SCAN, and then LDA, PBE0, ωB97M-V, Hartree–Fock, MP2 and CCSD(T), 2 runs (1 atoms): 36 to 340 s each on 16 vCPUs (AMD EPYC).", "all-electron runs of the pair at each distance in PySCF: a search of its configurations in r²SCAN, and then LDA, PBE0, ωB97M-V, Hartree–Fock, MP2 and CCSD(T) (2 atoms): 6,113 s on 32 vCPUs (AMD EPYC).", "a search of the pair's configurations, in all-electron Hartree–Fock in PySCF (2 atoms): 6,135 s on 32 vCPUs (Intel Xeon).", "all-electron runs of a free atom in PySCF, from each high-spin filling of its s and d orbitals: r²SCAN, LDA, PBE0, ωB97M-V, Hartree–Fock, MP2 and CCSD(T) (1 atoms): 779 s on 16 vCPUs (AMD EPYC).", "all-electron r²SCAN single points without spin in PySCF, of the pair and its atoms (2 atoms): 444 s on 16 vCPUs (AMD EPYC)."]}